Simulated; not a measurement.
{"formula": "C18H13BrS", "space_group": "P-1", "property": "electric field gradients and quadrupole couplings", "method": {"name": "r²SCAN+rVV10", "program": "dft", "known_error": "In our tests on 74 crystals, 83 quadrupole couplings of various elements lay typically 10% from the measured ones, and within 25% four times in five, though small ones can be far off."}, "notes": ["The gradients are for atoms at rest. Vzz is the tensor's principal value of largest size. A coupling is the size of eQVzz/h, for the isotope's tabulated quadrupole moment Q (Stone, IAEA, INDC(NDS)-0833, 2021). A site's number counts its element's sites in the structure's order.", "Our tests had no ²H. Where water or a CH₃, NH₃ or NH₄ group turns, a measured coupling is an average, and can be far smaller.", "The remaining notes are on the crystal's structure and ground state.", "In a crystal of molecules, the gap in r²SCAN+rVV10 was typically 35 to 45% narrower than by G₀W₀ in our tests."], "structure": {"cell": {"a": 7.189, "b": 9.185, "c": 10.725, "alpha": 78.9, "beta": 75.49, "gamma": 85.6}, "sites": [["C", "2i", 0.0275, 0.31, 0.002], ["C", "2i", 0.0305, 0.1859, 0.0987], ["C", "2i", 0.1219, 0.6652, 0.061], ["C", "2i", 0.1167, 0.9148, 0.8685], ["C", "2i", 0.1582, 0.5783, 0.6425], ["C", "2i", 0.1751, 0.7158, 0.5568], ["C", "2i", 0.207, 0.2909, 0.6532], ["C", "2i", 0.2114, 0.452, 0.5901], ["C", "2i", 0.2478, 0.7279, 0.4234], ["C", "2i", 0.2652, 0.8925, 0.9323], ["C", "2i", 0.2685, 0.7665, 0.0287], ["C", "2i", 0.2844, 0.2057, 0.5384], ["C", "2i", 0.2868, 0.4653, 0.4539], ["C", "2i", 0.3134, 0.6021, 0.3633], ["C", "2i", 0.3364, 0.3246, 0.4189], ["C", "2i", 0.4034, 0.5881, 0.2307], ["C", "2i", 0.4211, 0.3155, 0.2909], ["C", "2i", 0.4551, 0.4484, 0.1996], ["H", "2i", 0.0612, 0.2593, 0.707], ["H", "2i", 0.1052, 0.5766, 0.7466], ["H", "2i", 0.1488, 0.1673, 0.1463], ["H", "2i", 0.1426, 0.3882, 0.9749], ["H", "2i", 0.1252, 0.5673, 0.1352], ["H", "2i", 0.1137, 0.0133, 0.7947], ["H", "2i", 0.1303, 0.8162, 0.5969], ["H", "2i", 0.175, 0.1349, 0.5287], ["H", "2i", 0.2949, 0.2678, 0.725], ["H", "2i", 0.3774, 0.9732, 0.908], ["H", "2i", 0.4082, 0.1327, 0.5516], ["H", "2i", 0.4673, 0.2105, 0.2594], ["H", "2i", 0.4741, 0.558, 0.9011], ["S", "2i", 0.469, 0.7389, 0.0988], ["Br", "2i", 0.2486, 0.9267, 0.328]], "relaxed_in": "r²SCAN+rVV10", "starting_structure": "a measured one from the Crystallography Open Database"}, "values": {"sites": {"C1": {"Vzz_1e21_V_per_m2": 3.06, "asymmetry": 0.12}, "C2": {"Vzz_1e21_V_per_m2": 2.64, "asymmetry": 0.19}, "C3": {"Vzz_1e21_V_per_m2": 2.34, "asymmetry": 0.21}, "C4": {"Vzz_1e21_V_per_m2": 3.03, "asymmetry": 0.12}, "C5": {"Vzz_1e21_V_per_m2": 2.43, "asymmetry": 0.25}, "C6": {"Vzz_1e21_V_per_m2": 2.72, "asymmetry": 0.21}, "C7": {"Vzz_1e21_V_per_m2": 0.94, "asymmetry": 0.54}, "C8": {"Vzz_1e21_V_per_m2": 3.14, "asymmetry": 0.38}, "C9": {"Vzz_1e21_V_per_m2": 3.28, "asymmetry": 0.8}, "C10": {"Vzz_1e21_V_per_m2": 2.34, "asymmetry": 0.23}, "C11": {"Vzz_1e21_V_per_m2": -2.68, "asymmetry": 0.33}, "C12": {"Vzz_1e21_V_per_m2": 0.92, "asymmetry": 0.6}, "C13": {"Vzz_1e21_V_per_m2": 2.71, "asymmetry": 0.29}, "C14": {"Vzz_1e21_V_per_m2": 2.07, "asymmetry": 0.2}, "C15": {"Vzz_1e21_V_per_m2": 3.45, "asymmetry": 0.36}, "C16": {"Vzz_1e21_V_per_m2": -1.86, "asymmetry": 0.62}, "C17": {"Vzz_1e21_V_per_m2": 2.45, "asymmetry": 0.19}, "C18": {"Vzz_1e21_V_per_m2": 3.33, "asymmetry": 0.11}, "H1": {"Vzz_1e21_V_per_m2": 2.74, "asymmetry": 0.03, "isotope": "2H", "quadrupole_coupling_size_MHz": 0.19, "highest_NQR_line_MHz": 0.144}, "H2": {"Vzz_1e21_V_per_m2": 2.89, "asymmetry": 0.06, "isotope": "2H", "quadrupole_coupling_size_MHz": 0.199, "highest_NQR_line_MHz": 0.153}, "H3": {"Vzz_1e21_V_per_m2": 2.93, "asymmetry": 0.07, "isotope": "2H", "quadrupole_coupling_size_MHz": 0.203, "highest_NQR_line_MHz": 0.155}, "H4": {"Vzz_1e21_V_per_m2": 2.86, "asymmetry": 0.05, "isotope": "2H", "quadrupole_coupling_size_MHz": 0.198, "highest_NQR_line_MHz": 0.151}, "H5": {"Vzz_1e21_V_per_m2": 2.88, "asymmetry": 0.07, "isotope": "2H", "quadrupole_coupling_size_MHz": 0.199, "highest_NQR_line_MHz": 0.153}, "H6": {"Vzz_1e21_V_per_m2": 2.9, "asymmetry": 0.06, "isotope": "2H", "quadrupole_coupling_size_MHz": 0.201, "highest_NQR_line_MHz": 0.153}, "H7": {"Vzz_1e21_V_per_m2": 2.85, "asymmetry": 0.07, "isotope": "2H", "quadrupole_coupling_size_MHz": 0.197, "highest_NQR_line_MHz": 0.151}, "H8": {"Vzz_1e21_V_per_m2": 2.73, "asymmetry": 0.02, "isotope": "2H", "quadrupole_coupling_size_MHz": 0.189, "highest_NQR_line_MHz": 0.143}, "H9": {"Vzz_1e21_V_per_m2": 2.75, "asymmetry": 0.03, "isotope": "2H", "quadrupole_coupling_size_MHz": 0.19, "highest_NQR_line_MHz": 0.144}, "H10": {"Vzz_1e21_V_per_m2": 2.81, "asymmetry": 0.08, "isotope": "2H", "quadrupole_coupling_size_MHz": 0.194, "highest_NQR_line_MHz": 0.149}, "H11": {"Vzz_1e21_V_per_m2": 2.75, "asymmetry": 0.03, "isotope": "2H", "quadrupole_coupling_size_MHz": 0.19, "highest_NQR_line_MHz": 0.144}, "H12": {"Vzz_1e21_V_per_m2": 2.88, "asymmetry": 0.06, "isotope": "2H", "quadrupole_coupling_size_MHz": 0.199, "highest_NQR_line_MHz": 0.152}, "H13": {"Vzz_1e21_V_per_m2": 2.85, "asymmetry": 0.06, "isotope": "2H", "quadrupole_coupling_size_MHz": 0.197, "highest_NQR_line_MHz": 0.151}, "S": {"Vzz_1e21_V_per_m2": -25.3, "asymmetry": 0.7, "isotope": "33S", "quadrupole_coupling_size_MHz": 42.4, "highest_NQR_line_MHz": 22.9}, "Br": {"Vzz_1e21_V_per_m2": 74.5, "asymmetry": 0.16, "Vzz_axis": "towards a neighbouring C", "isotope": "79Br", "quadrupole_coupling_size_MHz": 556, "highest_NQR_line_MHz": 279}}}, "ground_state": {"method": "r²SCAN+rVV10", "program": "dft", "energy_above_hull_meV_per_atom": 165, "magnetic_order": "none"}, "notes_on_the_results": {"notes": ["By Löwdin's projections, Br's p orbital along the axis of Vzz holds 1.21 electrons, and the two across it 1.94 each on average. These counts move charge from anions to cations, so they compare only between sites with like neighbours, and to about 0.03 electron. In our tests such counts followed large changes of a gradient, but not always those of about 10%."]}, "run_times": {"this_property": ["r²SCAN+rVV10 single point with electric field gradients (66 atoms, 60 k-points): 22 s on 16 vCPUs (AMD EPYC).", "r²SCAN+rVV10 single point (66 atoms, 60 k-points): 54 s on 16 vCPUs (Intel Xeon).", "Together these used 20 vCPU-minutes."]}}